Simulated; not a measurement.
{"formula": "Nb6NiRu", "space_group": "Pm-3", "property": "Bader charges", "method": {"name": "r²SCAN, with Bader's analysis of the density", "program": "our DFT code", "known_error": "In our tests on over 100 crystals, our DFT code's and VASP's mean charges of an element differed by 0.01 e in the median, and by about 0.3 e at most, in perchlorates, where our DFT code's match a calculation with all the electrons."}, "notes": ["A Bader charge is not an oxidation state: in a salt it's usually smaller, and in an alloy it also counts how the atoms share the space.", "Our own script averages the atoms' charges, and gives any maximum of the density on a bond between two like atoms of a non-metal or metalloid to those atoms.", "Electrons between the atoms, as in an electride, count as an atom's unless the density has a maximum there."], "caution": "The crystal's structure or ground state is in some doubt; see the notes after the results.", "values": {"mean_charges_e": {"Nb": 0.5, "Ni": -1.21, "Ru": -1.79}, "mean_basin_volumes_Å3": {"Nb": 15.9, "Ni": 16.9, "Ru": 21.2}}, "structure": {"cell": {"a": 5.109}, "sites": [["Nb", "6f", 0.2506, 0, 0.5], ["Ni", "1a", 0, 0, 0], ["Ru", "1b", 0.5, 0.5, 0.5]], "relaxed_in": "r²SCAN", "starting_structure": "a calculated one, made by putting other elements into a structure from the Materials Project or the Crystallography Open Database and relaxing it with the learned potential PET-OMat"}, "ground_state": {"method": "r²SCAN", "program": "our DFT code", "energy_above_hull_meV_per_atom": 42, "magnetic_order": "ferromagnetic", "kind_of_order_is_decided_in_this_method": false}, "notes_on_the_results": {"notes": ["The remaining notes are on the crystal's structure and ground state.", "The magnetic order is undecided, since the lowest states are too close to rank with confidence. DFT often gives a metal weak moments that the real one lacks, so this one's may not be real."]}, "run_times": {"this_property": ["Our DFT code, r²SCAN single point with Bader charges (8 atoms, 686 k-points, spin-polarised): 96 s on 4 vCPUs (AMD EPYC)."]}}